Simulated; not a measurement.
{"formula": "GaAlSb2", "space_group": "P-4m2", "property": "a dopant's or impurity's charge states, levels and formation energy", "of": {"defect": "Pt on Ga's site"}, "series": ["Guests on Ga's site in GaAlSb2 (P-4m2)", "Pt on Ga's site in different crystals"], "results": {"r²SCAN+rVV10": {"method": {"name": "r²SCAN+rVV10 supercell at one k-point, searched from several starting structures in PBEsol, corrected for its size, and set against HSE06's band edges, with the energies of the states that are stable or nearly so from a larger supercell of 96 atoms at four k-points", "program": "VASP 6.6.1 for the supercells and the alignment of the band edges, and our DFT code for the host's permittivities, gap in HSE06 and competing phases, with our own scripts for the search, the relaxations and the size correction", "known_error": "As it's run here, against 33 measured levels of 4d and 5d metals on a site (21 in Si or Ge), this method was 0.18 eV off on average, or 14% of the gap (35% at worst), and mostly too high, where guessing mid-gap is 26% off. Any that it didn't find in the gap (5) count as at its edge. That passed our mark. The tests of the method as it's run here weren't blind: the calculation, and our rules for which values count, were refined after results on those cases had been seen, though nothing was fitted to them. Formation energies were checked only for 8 interstitial 3d metals in Si, and were 0.43 eV (16%) from measured ones on average, and mostly too low.", "formation_energies": "They are VASP's, all raised by 0.08 eV, which is our DFT code's difference from it on single points at a charge of 0, each with its own elements. That is because VASP's PAW files here are lighter."}, "values": {"host_band_gap_in_HSE06_eV": 1.09, "stable_charges": [0, -1, -2], "further_charges_may_be_stable": true, "transition_levels": [{"charges": "0/-1", "above_valence_band_eV": 0.58, "below_conduction_band_eV": 0.51}, {"charges": "-1/-2", "above_valence_band_eV": 0.99, "below_conduction_band_eV": 0.1}], "formation_energy_with_fermi_level_at_valence_band_top_eV": {"0": 2.99, "-1": 3.57, "-2": 4.56, "-3": 6.11}, "formation_energy_with_fermi_level_in_mid_gap_eV": 2.99, "growth_for_these_energies": {"favours_the_defect": "most", "chemical_potentials_from_elements_at_0_K_eV": {"Pt": -1.91, "Ga": -0.41}, "in_equilibrium_with": ["elemental Sb", "solid GaSb from the Materials Project", "solid AlSb from the Materials Project", "solid Pt₂Al₃ from the Materials Project"]}, "unpaired_electrons": {"0": 1, "-1": null, "-2": 1}, "capture_of_a_carrier": {"check_of_the_relaxation_energy": {"method": "r²SCAN+rVV10 in VASP, on its own structures, corrected for each cell's size", "in_the_first_supercell_at_one_k_point_eV": 0.09, "in_96_atoms_with_four_k_points_eV": 0.07}, "charge_before": -1, "captures": "hole", "zero_phonon_line_eV": 0.58, "relaxation_energy_eV": 0.09, "mean_phonon_energy_meV": 20, "huang_rhys_factor": 4.7, "classical_barrier_to_nonradiative_capture_eV": 0.63, "emission_peak_if_radiative_eV": 0.49, "emission_width_at_300_K_eV": 0.17}}, "bader_charges": {"method": "Bader's partition of r²SCAN+rVV10's density in our DFT code, on VASP's structures and spins, in units of e. They are usually much smaller than formal charges.", "by_the_cell's_charge": {"+1": {"guest": -0.72, "atom_that_it_replaces": 0.4, "nearest_neighbours": [{"element": "Sb", "count": 4, "mean_charge": -0.74, "in_the_perfect_crystal": -1.12}]}, "0": {"guest": -0.75, "atom_that_it_replaces": 0.4, "nearest_neighbours": [{"element": "Sb", "count": 4, "mean_charge": -0.82, "in_the_perfect_crystal": -1.12}]}, "−1": {"guest": -0.81, "atom_that_it_replaces": 0.4, "nearest_neighbours": [{"element": "Sb", "count": 4, "mean_charge": -0.87, "in_the_perfect_crystal": -1.12}]}, "−2": {"guest": -0.84, "atom_that_it_replaces": 0.4, "nearest_neighbours": [{"element": "Sb", "count": 4, "mean_charge": -0.94, "in_the_perfect_crystal": -1.12}]}}}, "second_code": {"method": "Our DFT code repeated the stable states in r²SCAN+rVV10 as single points on VASP's structures and spins, with its own PAW files and its own energies of the elements. It then searched each for a lower electronic state, with the spin free and the atoms held. The structures, the band edges, any change in a larger supercell and any hydrogen-like estimate are taken from the first calculation, so those aren't checked.", "levels_above_valence_band": {"(0/−1)": {"VASP_eV": 0.58, "dft_eV": 0.59, "difference_as_percent_of_the_gap": 0.5}, "(−1/−2)": {"VASP_eV": 0.99, "dft_eV": 0.99, "difference_as_percent_of_the_gap": -0.1}}, "formation_energy_from_the_elements_in_mid_gap": {"VASP_eV": 1.41, "dft_eV": 1.49, "difference_as_percent": 5.9}, "search_by_charge": {"+1": "It found no state more than 0.05 eV lower.", "0": "It found no state more than 0.05 eV lower.", "−1": "It found no state more than 0.05 eV lower.", "−2": "It found no state more than 0.05 eV lower."}}, "g0w0": {"method": "Our DFT code ran G₀W₀ from r²SCAN, without spin–orbit coupling, on the host's own cell, with a k-mesh of 5×5×3, and on the defect's closed shells, with the supercell's 48 sites and one k-point. A closed shell's quasiparticle gives the level with the atoms held, and our own code corrects that for the cell's size, taking its charge as a point. VASP's energy of the relaxation that follows is added where an electron leaves, and subtracted where one arrives. A level that takes several electrons at once is the mean of its steps. These levels weren't converged in the cell's size or checked against measurements, and a d or f level can depend strongly on the functional from which G₀W₀ starts.", "host's_gap_eV": 1.2, "levels": {"(−1/−2)": {"r²SCAN+rVV10's_level_as_percent_of_HSE06's_gap": 90, "G₀W₀'s_level_above_its_valence_band_eV": 1.0, "as_percent_of_its_gap": 83, "steps": [{"from_charge": -1, "to_charge": -2, "G₀W₀'s_level_with_the_atoms_held_eV": 1.2, "r²SCAN+rVV10's_relaxation_energy_eV": 0.09, "change_in_a_larger_supercell_eV": -0.11}]}}}}, "HSE06": {"method": {"name": "HSE06 supercell at one k-point, with the atoms relaxed from where r²SCAN+rVV10 left them after a search in PBEsol, and corrected for its size, with r²SCAN+rVV10's changes of energy in a larger supercell of 96 atoms at four k-points", "program": "Our DFT code, after the semilocal runs in VASP 6.6.1, with our own scripts for the search, the relaxations and the size correction", "known_error": "As it's run here, against 33 measured levels of 4d and 5d metals on a site (21 in Si or Ge), this method was 0.12 eV off on average, or 10% of the gap (32% at worst), and mostly too high, where guessing mid-gap is 26% off. Any that it didn't find in the gap (6) count as at its edge. That passed our mark. The tests of the method as it's run here weren't blind: the calculation, and our rules for which values count, were refined after results on those cases had been seen, though nothing was fitted to them."}, "values": {"host_band_gap_eV": 1.09, "stable_charges": [1, 0, -1, -2], "transition_levels": [{"charges": "+1/0", "above_valence_band_eV": 0.11, "below_conduction_band_eV": 0.98}, {"charges": "0/-1", "above_valence_band_eV": 0.47, "below_conduction_band_eV": 0.62}, {"charges": "-1/-2", "above_valence_band_eV": 0.91, "below_conduction_band_eV": 0.19}], "capture_of_a_carrier": {"check_of_the_relaxation_energy": {"method": "r²SCAN+rVV10 in VASP, on its own structures, corrected for each cell's size", "in_the_first_supercell_at_one_k_point_eV": 0.11, "in_96_atoms_with_four_k_points_eV": 0.1}, "charge_before": 0, "captures": "electron", "zero_phonon_line_eV": 0.62, "relaxation_energy_eV": 0.12, "mean_phonon_energy_meV": 20, "huang_rhys_factor": 5.9, "classical_barrier_to_nonradiative_capture_eV": 0.53, "emission_peak_if_radiative_eV": 0.5, "emission_width_at_300_K_eV": 0.19}}}, "DD-RSH-CAM": {"method": {"name": "DD-RSH-CAM supercell at one k-point, with the atoms relaxed from where r²SCAN+rVV10 left them after a search in PBEsol, and corrected for its size, with r²SCAN+rVV10's changes of energy in a larger supercell of 96 atoms at four k-points", "program": "Our DFT code, after the semilocal runs in VASP 6.6.1, with our own scripts for the search, the relaxations and the size correction", "known_error": "As it's run here, against 31 measured levels of 4d and 5d metals on a site (21 in Si or Ge), this method was 0.17 eV off on average, or 13% of the gap (32% at worst), and mostly too high, where guessing mid-gap is 25% off. Any that it didn't find in the gap (6) count as at its edge. That passed our mark. It gave no value for 2 more. The tests of the method as it's run here weren't blind: the calculation, and our rules for which values count, were refined after results on those cases had been seen, though nothing was fitted to them."}, "values": {"host_band_gap_eV": 1.16, "stable_charges": [1, 0, -1, -2], "transition_levels": [{"charges": "+1/0", "above_valence_band_eV": 0.14, "below_conduction_band_eV": 1.02}, {"charges": "0/-1", "above_valence_band_eV": 0.49, "below_conduction_band_eV": 0.67}, {"charges": "-1/-2", "above_valence_band_eV": 0.92, "below_conduction_band_eV": 0.24}], "capture_of_a_carrier": {"check_of_the_relaxation_energy": {"method": "r²SCAN+rVV10 in VASP, on its own structures, corrected for each cell's size", "in_the_first_supercell_at_one_k_point_eV": 0.11, "in_96_atoms_with_four_k_points_eV": 0.1}, "charge_before": 0, "captures": "electron", "zero_phonon_line_eV": 0.67, "relaxation_energy_eV": 0.12, "mean_phonon_energy_meV": 20, "huang_rhys_factor": 5.9, "classical_barrier_to_nonradiative_capture_eV": 0.67, "emission_peak_if_radiative_eV": 0.56, "emission_width_at_300_K_eV": 0.19}}}}, "agreement": "The functionals r²SCAN+rVV10, HSE06 and DD-RSH-CAM agree that this defect can turn negative (an acceptor level), but not on whether it can also turn positive (a donor level): in r²SCAN+rVV10 it is stable at a charge of 0, −1 and −2; in HSE06 and DD-RSH-CAM at +1, 0, −1 and −2. A level counts here however deep it is, and needn't dope the crystal. In r²SCAN+rVV10 a state at a disputed charge isn't counted, so that difference may not be real. Further charges may be stable in r²SCAN+rVV10. Of the levels that can be compared, (−1/−2) differs most: r²SCAN+rVV10, HSE06 and DD-RSH-CAM put it 91%, 83% and 79% of the way up their gaps, and differ by 12% of the gap. These results aren't independent: the hybrids start from r²SCAN+rVV10's structures and spins, or from each other's, and try no other charge, and r²SCAN+rVV10 takes HSE06's band edges.", "formation_energy_from_the_elements_in_mid_gap": {"about": "The guest comes from its element at 0 K, and any atom that it replaces returns to its own, so no compound limits their chemical potentials. The Fermi level is in the middle of HSE06's gap, and each method has its own lowest charge there. The elements have r²SCAN's structures and magnetic orders in each method, but for weak moments and moves worth under 0.05 eV, and any change that r²SCAN found in a larger supercell is added in each. Unless it's noted otherwise, the r²SCAN and rev-vdW-DF2 values are VASP's, shifted by our DFT code's difference from it on single points in r²SCAN. The HSE06 value comes from the same code and supercells as its levels, with no dispersion forces. The rev-vdW-DF2 value comes from single points in VASP on r²SCAN's structures and spins, at each charge within 0.5 eV of the lowest in r²SCAN. HSE06's and rev-vdW-DF2's formation energies haven't been checked against measurements. The charge in mid-gap is 0 in r²SCAN+rVV10, −1 in HSE06, 0 in rev-vdW-DF2. HSE06's value rests on elemental Pt, and a hybrid is poorly suited to a metal with partly filled d bands.", "r²SCAN+rVV10": {"program": "VASP, shifted towards our DFT code", "charge": 0, "energy_eV": 1.49}, "HSE06": {"program": "our DFT code", "charge": -1, "energy_eV": 1.31, "by_charge_with_fermi_level_at_valence_band_top_eV": {"+1": 1.26, "0": 1.38, "−1": 1.85, "−2": 2.76}}, "rev-vdW-DF2": {"program": "VASP, shifted towards our DFT code", "charge": 0, "energy_eV": 1.3}, "agreement": {"on_the_sign": "they agree", "spread_eV": 0.19, "spread_as_percent_of_the_mean_size": 14}}, "explaining_quantities": {"about": "These are for the first supercell, and the charges that came out stable, except those whose energy is only an estimate. Each functional relaxes from the last one's structure, and stops once it's predicted to gain under 8 meV more (16 in r²SCAN, after its first step), so distances may be a few hundredths of an Å off its own minimum, or still the last one's. One k-point can split bonds that should be equal, by as much as 6% for a soft centre in a narrow gap, and so a splitting of that size doesn't show a real distortion. A guest's move off its site may be false too. Orbitals are Kohn–Sham ones at the supercell's one k-point, which misses the band edges, and count from that functional's own valence-band top with no correction for the cell's charge, so they aren't transition levels. The nearest atoms needn't all be bonded.", "host_band_edges_on_r²SCAN+rVV10's_structure_with_the_mean_potentials_aligned": {"r²SCAN+rVV10": {"valence_band_top_eV": 0.0, "conduction_band_bottom_eV": 0.73}, "HSE06": {"valence_band_top_eV": -0.23, "conduction_band_bottom_eV": 0.86}}, "host_static_permittivity_in_r²SCAN_principal_values": [13.6, 13.6, 13.6], "r²SCAN+rVV10": {"moments_and_shares": "within VASP's atomic spheres", "nearest_atoms_of_the_replaced_atom_Å": {"Sb": [2.65, 2.65, 2.65, 2.65]}, "by_charge": {"+1": {"is_settled": false, "nearest_atoms_Å": {"Sb": [2.56, 2.58, 2.61, 2.62]}, "guest_off_its_site_Å": 0.15, "largest_move_of_a_host_atom_Å": 0.24, "the_cell's_moment_μB": 0, "highest_filled_orbital": {"eV": -0.22, "percent_on_the_guest": 30}, "lowest_empty_orbital": {"eV": 0.31, "percent_on_the_guest": 34}}, "0": {"nearest_atoms_Å": {"Sb": [2.58, 2.6, 2.6, 2.6]}, "guest_off_its_site_Å": 0.11, "largest_move_of_a_host_atom_Å": 0.14, "the_cell's_moment_μB": 1, "moment_on_the_guest_μB": 0.24, "highest_filled_orbital": {"eV": 0.07, "percent_on_the_guest": 33}, "lowest_empty_orbital": {"eV": 0.37, "percent_on_the_guest": 39}}, "-1": {"is_settled": false, "nearest_atoms_Å": {"Sb": [2.58, 2.59, 2.59, 2.59]}, "guest_off_its_site_Å": 0.05, "largest_move_of_a_host_atom_Å": 0.19, "the_cell's_moment_μB": 0, "highest_filled_orbital": {"eV": 0.23, "percent_on_the_guest": 39}, "lowest_empty_orbital": {"eV": 0.64, "percent_on_the_guest": 35}}, "-2": {"nearest_atoms_Å": {"Sb": [2.58, 2.58, 2.59, 2.59]}, "guest_off_its_site_Å": 0.06, "largest_move_of_a_host_atom_Å": 0.14, "the_cell's_moment_μB": 1, "moment_on_the_guest_μB": 0.26, "highest_filled_orbital": {"eV": 0.54, "percent_on_the_guest": 34}, "lowest_empty_orbital": {"eV": 0.91, "percent_on_the_guest": 42}}}}, "HSE06": {"moments_and_shares": "Hirshfeld's and Voronoi's, in our DFT code", "nearest_atoms_of_the_replaced_atom_Å": {"Sb": [2.65, 2.65, 2.66, 2.66]}, "by_charge": {"+1": {"nearest_atoms_Å": {"Sb": [2.56, 2.57, 2.6, 2.61]}, "guest_off_its_site_Å": 0.17, "largest_move_of_a_host_atom_Å": 0.26, "the_cell's_moment_μB": 0, "highest_filled_orbital": {"eV": -0.31, "percent_on_the_guest": 15}, "lowest_empty_orbital": {"eV": 0.58, "percent_on_the_guest": 20}}, "0": {"nearest_atoms_Å": {"Sb": [2.58, 2.59, 2.59, 2.6]}, "guest_off_its_site_Å": 0.13, "largest_move_of_a_host_atom_Å": 0.17, "the_cell's_moment_μB": 1, "moment_on_the_guest_μB": 0.3, "highest_filled_orbital": {"eV": 0.0, "percent_on_the_guest": 18}, "lowest_empty_orbital": {"eV": 0.66, "percent_on_the_guest": 26}}, "-1": {"nearest_atoms_Å": {"Sb": [2.57, 2.57, 2.58, 2.59]}, "guest_off_its_site_Å": 0.07, "largest_move_of_a_host_atom_Å": 0.22, "the_cell's_moment_μB": 0, "highest_filled_orbital": {"eV": 0.17, "percent_on_the_guest": 22}, "lowest_empty_orbital": {"eV": 0.95, "percent_on_the_guest": 25}}, "-2": {"nearest_atoms_Å": {"Sb": [2.58, 2.58, 2.58, 2.58]}, "guest_off_its_site_Å": 0.07, "largest_move_of_a_host_atom_Å": 0.16, "the_cell's_moment_μB": 1, "moment_on_the_guest_μB": 0.33, "highest_filled_orbital": {"eV": 0.51, "percent_on_the_guest": 20}, "lowest_empty_orbital": {"eV": 1.26, "percent_on_the_guest": 30}}}}, "DD-RSH-CAM": {"moments_and_shares": "Hirshfeld's and Voronoi's, in our DFT code", "nearest_atoms_of_the_replaced_atom_Å": {"Sb": [2.66, 2.66, 2.66, 2.66]}, "by_charge": {"+1": {"nearest_atoms_Å": {"Sb": [2.55, 2.56, 2.59, 2.6]}, "guest_off_its_site_Å": 0.17, "largest_move_of_a_host_atom_Å": 0.27, "the_cell's_moment_μB": 0, "highest_filled_orbital": {"eV": -0.3, "percent_on_the_guest": 14}, "lowest_empty_orbital": {"eV": 0.64, "percent_on_the_guest": 19}}, "0": {"nearest_atoms_Å": {"Sb": [2.57, 2.58, 2.58, 2.59]}, "guest_off_its_site_Å": 0.12, "largest_move_of_a_host_atom_Å": 0.18, "the_cell's_moment_μB": 1, "moment_on_the_guest_μB": 0.29, "highest_filled_orbital": {"eV": -0.01, "percent_on_the_guest": 16}, "lowest_empty_orbital": {"eV": 0.7, "percent_on_the_guest": 24}}, "-1": {"nearest_atoms_Å": {"Sb": [2.56, 2.56, 2.58, 2.58]}, "guest_off_its_site_Å": 0.06, "largest_move_of_a_host_atom_Å": 0.23, "the_cell's_moment_μB": 0, "highest_filled_orbital": {"eV": 0.16, "percent_on_the_guest": 20}, "lowest_empty_orbital": {"eV": 0.99, "percent_on_the_guest": 23}}, "-2": {"nearest_atoms_Å": {"Sb": [2.57, 2.57, 2.57, 2.58]}, "guest_off_its_site_Å": 0.07, "largest_move_of_a_host_atom_Å": 0.17, "the_cell's_moment_μB": 1, "moment_on_the_guest_μB": 0.33, "highest_filled_orbital": {"eV": 0.49, "percent_on_the_guest": 18}, "lowest_empty_orbital": {"eV": 1.29, "percent_on_the_guest": 28}}}}}, "structure": {"host": {"relaxed_in": "r²SCAN+rVV10", "relaxed_by": "our DFT code", "cell": {"a": 4.338, "c": 6.129}, "sites": [["Ga", "1a", 0, 0, 0], ["Al", "1c", 0.5, 0.5, 0.5], ["Sb", "2g", 0, 0.5, 0.2487]], "starting_structure": "an ordered model of a disordered alloy, made by putting other elements into a structure from the Materials Project or the Crystallography Open Database and relaxing it with the learned potential PET-OMat"}, "defect_in_r²SCAN+rVV10": {"supercell_vectors_Å": [[-4.338, -8.677, -6.129], [4.338, -8.677, 6.129], [-8.677, 4.338, 6.129]], "the_16_nearest_atoms_from_the_guest_by_charge_Å": {"+1, not settled": [["Sb", 2.28, 0.01, -1.17], ["Sb", -2.29, 0.03, -1.18], ["Sb", -0.04, 2.1, 1.54], ["Sb", 0.0, -2.12, 1.54], ["Al", 2.14, -2.12, -2.83], ["Al", 2.16, 2.15, -2.83], ["Al", -2.18, -2.11, -2.86], ["Al", -2.18, 2.16, -2.87], ["Al", 2.14, 2.12, 3.12], ["Al", 2.15, -2.14, 3.13], ["Al", -2.17, -2.13, 3.13], ["Ga", 0.02, -4.37, 0.07], ["Al", -2.19, 2.14, 3.14], ["Ga", -0.05, 4.39, 0.1], ["Ga", -4.53, 0.02, 0.17], ["Ga", 4.53, -0.02, 0.15]], "0": [["Sb", -2.13, 0.03, -1.44], ["Sb", 2.23, 0.0, -1.33], ["Sb", 0.16, -2.04, 1.59], ["Sb", 0.13, 2.05, 1.6], ["Al", -2.1, -2.12, -3.02], ["Ga", 0.1, -4.24, 0.04], ["Ga", 0.07, 4.26, 0.06], ["Al", -2.12, 2.16, -3.03], ["Al", -2.05, -2.13, 3.1], ["Al", 2.25, 2.14, -2.96], ["Al", 2.26, -2.13, -2.97], ["Al", -2.07, 2.16, 3.11], ["Ga", -4.32, 0.02, 0.03], ["Al", 2.29, 2.17, 3.14], ["Al", 2.3, -2.16, 3.15], ["Ga", 4.47, 0.0, 0.04]], "-1, not settled": [["Sb", -2.14, 0.0, -1.44], ["Sb", 0.02, -1.99, 1.64], ["Sb", 2.15, -0.01, -1.43], ["Sb", -0.01, 1.99, 1.65], ["Ga", 0.02, -4.19, 0.06], ["Ga", -0.03, 4.19, 0.06], ["Al", 2.2, 2.11, -3.02], ["Al", -2.18, -2.13, -3.03], ["Al", -2.21, 2.12, -3.03], ["Al", 2.21, -2.13, -3.02], ["Ga", -4.34, -0.02, -0.03], ["Ga", 4.35, 0.01, 0.0], ["Al", -2.16, -2.16, 3.13], ["Al", -2.18, 2.17, 3.14], ["Al", 2.18, 2.18, 3.14], ["Al", 2.19, -2.17, 3.15]], "-2": [["Sb", -2.13, -0.01, -1.45], ["Sb", 2.14, 0.01, -1.44], ["Sb", 0.0, -2.03, 1.6], ["Sb", 0.0, 2.03, 1.6], ["Ga", -0.04, 4.23, 0.11], ["Ga", 0.0, -4.23, 0.12], ["Al", 2.19, 2.13, -3.0], ["Al", 2.2, -2.12, -3.0], ["Al", -2.22, 2.11, -3.01], ["Al", -2.21, -2.13, -3.01], ["Ga", 4.33, 0.02, 0.0], ["Ga", -4.33, -0.01, -0.03], ["Al", -2.15, -2.17, 3.12], ["Al", -2.15, 2.2, 3.11], ["Al", 2.14, -2.19, 3.13], ["Al", 2.14, 2.21, 3.14]]}}}, "notes": {"on all the methods": ["Charges from +3 to −3 were calculated, in a supercell of 48 atoms whose images lie 11.5 Å apart. There, at one mean-value k-point, away from Γ, VASP relaxed 72 defect structures with PBEsol, and then, with r²SCAN+rVV10, the best at each charge that the defect held. A relaxation stops, often at its first step in the second functional, once it is predicted to gain under 4 meV more in the first or 8 meV in the second (16 after its first step), and that gain is counted. One that runs out of steps may have up to 50 meV left. The size correction (after Kumagai and Oba) uses a static permittivity of 13.6. Of the structures in PBEsol, 44 began from random distortions, at charges of +1, 0, −1, −2 and −3. Where PBEsol left other forms near the best there, the lowest few were relaxed in r²SCAN+rVV10 too. That stage found no clearly lower state that is counted.", "Only the nearest neighbours are listed, so longer bonds may be left out.", "Every value leaves out spin–orbit coupling, which in r²SCAN+rVV10 narrows the host's gap by 0.21 eV (28%). It is strong in the 5d shell of Pt, so any level or spin that involves that shell is less sure.", "The host was relaxed with its symmetry kept. On a coarser k-mesh that both codes took, VASP's gap with the supercell's PAW files differs from our DFT code's in HSE06 by +0.032 eV (+2.9%), and in DD-RSH-CAM by +0.132 eV (+11.2%). The conduction-band bottom is set by our DFT code's gap, so depths below it from VASP's cells would change by as much against VASP's own.", "DD-RSH-CAM's share of exact exchange comes from the electronic permittivity in r²SCAN, and wasn't made self-consistent. Fitted to the screening in the random-phase approximation on r²SCAN's bands, its inverse range is 1.15 Å⁻¹.", "The search can still miss a lower structure. In 91 settled defects of a random sample, twelve further random starting structures at each charge that they held lowered the least energy at some Fermi level by over 0.1 eV in 11, in r²SCAN's first supercell. The median of those falls was 0.4 eV (17% of the gap), and the largest 1.9 eV. Counting unstable charges too, 27 of 424 states fell by over 0.1 eV. This record's values include no such further random structures.", "To scale any error here, 0.1 eV is 9.1% of this crystal's gap in HSE06. The tests and other runs of ours that the methods' notes cite mostly used earlier builds of the programs."], "on r²SCAN+rVV10": ["Aligned by the mean electrostatic potential, HSE06's valence-band top lies 0.23 eV below r²SCAN+rVV10's, and its conduction-band bottom 0.13 eV above r²SCAN+rVV10's, whose gap is 0.73 eV with the supercell's settings. Unless it is said below, a deep level stays put while those edges move, so its depth changes by that edge's shift.", "With r²SCAN+rVV10, VASP also relaxed the states that are stable or nearly so in a larger supercell, of 96 atoms whose images lie 15.0 Å apart, and corrected them likewise. That changed their energies by +0.33 eV at +1, +0.24 eV at 0, +0.20 eV at −1 and +0.09 eV at −2. In that cell they and the perfect crystal were last relaxed with four k-points in place of one, which by itself changed their energies by up to 0.21 eV. The results include those changes, while the structures and the relaxation that follows a capture are the first cell's. Any other charge takes the change of the nearest one that was repeated. Counting from the valence-band top, the first cell alone gave (+1/0) at 0.34 eV; (0/−1) at 0.62 eV. Not all of that is settled. A still larger cell might move (−1/−2) and the formation energy by up to as much again, either way.", "At a charge of +1, it has 4 Sb at 2.56 to 2.62 Å, where Ga had 4 Sb at 2.65 Å. At a charge of 0, with one unpaired electron and 44% of the atoms' spin on one Pt, it has 4 Sb at 2.59 Å, where Ga had 4 Sb at 2.65 Å. At a charge of −1, it has 4 Sb at 2.58 Å, where Ga had 4 Sb at 2.65 Å. At a charge of −2, with one unpaired electron and 43% of the atoms' spin on one Pt, it has 4 Sb at 2.58 Å, where Ga had 4 Sb at 2.65 Å.", "These energies put the crystal 4 meV per atom above its competing phases of other formulas, which is within the functional's error, so it is taken as level with them, which narrows the chemical potentials' range or fixes them.", "At a charge of −1 the defect can capture a hole from the valence-band top, which frees 0.58 eV. The atoms then move, by 3.1 amu^½ Å in mass-weighted distance, and give 0.09 eV to phonons, so the emission peaks at 0.49 eV. By the forces that set off that motion, the phonons' mean energy is 20 meV, and so the Huang–Rhys factor is 4.7. That makes the band 0.10 eV wide at half its height in the cold, and 0.17 eV at 300 K. The two states' parabolas cross 0.63 eV up, which is the classical barrier to capture without light. Any error in HSE06's gap passes into these energies. Stiff modes rule the phonons' mean energy, so the Huang–Rhys factor is a lower bound. This isn't the light of a transition within Pt's own d or f shells, which wasn't calculated. In our tests of an earlier version of this method in GaN, emission peaks were 0.15 to 0.9 eV too low, or 4 to 26% of its gap.", "Where Pt has a partly filled d or f shell, its levels are less sure, since r²SCAN misplaces such a shell. The spin isn't settled, since in the first supercell, with two unpaired electrons the charge of +1 lies only about 0.09 eV higher than with none; and with two unpaired electrons the charge of −1 lies only about 0.09 eV higher than with none. That near the conduction-band bottom, and at so high a charge, (−1/−2) may not lie in the gap at all, given the error of the correction for the cell's size. No sure result came of the search for a distortion that traps an electron at a charge of +1, so a lower state at a charge of 0 may have been missed.", "The energy at a charge of +1 turns on whether one of its orbitals shifts with a band edge from r²SCAN to HSE06, so neither that nor its levels are settled. Whether a charge more positive than 0 is stable isn't known, since that turns on an energy that this method can't give.", "These numbers aren't settled, and are only for information. With the Fermi level at the valence-band top, the formation energy came out at 3.76 eV at a charge of +3, 3.35 eV at +2 and 2.74 eV at +1. Counted from the valence-band top, the runs put the level (+1/0) at 0.24 eV.", "At a charge of −3, where it isn't stable, the last carriers may be the band's own, which only so small a cell holds near the defect. The level (−1/−2) lies inside r²SCAN's own conduction band, and would leave the gap if it moved with that edge to HSE06's.", "The chemical potentials rest on energies at 0 K in r²SCAN+rVV10, by our DFT code, of the elements, the host and any competing phases, each relaxed within its symmetry and searched for lower magnetic states in small cells. Those phases were picked from lists of known and predicted crystals by earlier calculations and learned potentials' estimates, so one may have been missed. Unmeasured cells that seem to be only the host with a little of the guest weren't counted."], "on HSE06": ["Our DFT code then relaxed the perfect cell and nine of the defect's structures in HSE06, on the same lattice but without dispersion forces. The perfect cell's atoms moved by up to 0.01 Å, which gained 0.00 eV, and the defect's structures were given the same moves beforehand. The valence-band top and the gap of 1.09 eV are HSE06's by our DFT code for the crystal's own cell, whose atoms were relaxed likewise, but on a k-mesh and with its symmetry kept. That hardly changed the gap.", "At each structure's end our DFT code searched for a lower electronic state, with the net spin free. The atoms were held in that search, so it can miss a state that is lower only once they have moved. For the states that count it found none more than 0.03 eV lower.", "With r²SCAN+rVV10, VASP also relaxed the states that are stable or nearly so in a larger supercell, of 96 atoms whose images lie 15.0 Å apart, and corrected them likewise. That changed their energies by +0.33 eV at +1, +0.24 eV at 0, +0.20 eV at −1 and +0.09 eV at −2. In that cell they and the perfect crystal were last relaxed with four k-points in place of one, which by itself changed their energies by up to 0.21 eV. HSE06 wasn't run in that cell, and its energies at those charges are given the same changes. A still larger cell might move a level by up to as much again, either way. Any other charge takes the change of the nearest one that was repeated.", "As the Fermi level rises through the gap, the defect's charge goes from +1 to 0, then −1, then −2. (+1/0) lies 0.11 eV above the valence-band top and 0.98 eV below the conduction-band bottom. (0/−1) lies 0.47 eV above the valence-band top and 0.62 eV below the conduction-band bottom. (−1/−2) lies 0.91 eV above the valence-band top and 0.19 eV below the conduction-band bottom.", "Counting from the valence-band top, the study from r²SCAN+rVV10's energies, in the same gap, has (+1/0) at 0.25 eV; (0/−1) at 0.58 eV; (−1/−2) at 0.99 eV. Not all of that study's levels are settled.", "At a charge of +1, it has 4 Sb at 2.56 to 2.61 Å, where Ga had 4 Sb at 2.65 Å. At a charge of 0, with one unpaired electron and 48% of the atoms' spin on one Pt and one Sb, it has 4 Sb at 2.59 Å, where Ga had 4 Sb at 2.65 Å. At a charge of −1, it has 4 Sb at 2.58 Å, where Ga had 4 Sb at 2.65 Å. At a charge of −2, with one unpaired electron and 47% of the atoms' spin on one Pt and one Sb, it has 4 Sb at 2.58 Å, where Ga had 4 Sb at 2.65 Å.", "The defect's own relaxation in HSE06 gained 0.01 eV at +3, 0.01 eV at +2, 0.01 eV at +1, 0.01 eV at 0, 0.01 eV at −1, 0.00 eV at −2 and 0.01 eV at −3.", "At a charge of 0 the defect can capture an electron from the conduction-band bottom, which frees 0.62 eV. The atoms then move, by 3.3 amu^½ Å in mass-weighted distance, and give 0.12 eV to phonons, so the emission peaks at 0.50 eV. By the forces that set off that motion, the phonons' mean energy is 20 meV, and so the Huang–Rhys factor is 5.9. That makes the band 0.11 eV wide at half its height in the cold, and 0.19 eV at 300 K. The two states' parabolas cross 0.53 eV up, which is the classical barrier to capture without light. Any error in HSE06's gap passes into these energies. Stiff modes rule the phonons' mean energy, so the Huang–Rhys factor is a lower bound. This isn't the light of a transition within Pt's own d or f shells, which wasn't calculated. This hybrid's light, as it's calculated here, wasn't checked against measurement.", "Where Pt has a partly filled d or f shell, its levels are less sure, since its starting structures and spins come from semilocal functionals, and a hybrid too can misplace such a shell. That near the conduction-band bottom, and at so high a charge, (−1/−2) may not lie in the gap at all, given the error of the correction for the cell's size. No sure result came of the search for a distortion that traps an electron at a charge of +1, so a lower state at a charge of 0 may have been missed.", "The level (+1/0) lies so near the valence-band top that the charge +1 may not be stable."], "on DD-RSH-CAM": ["Our DFT code then relaxed the perfect cell and nine of the defect's structures in DD-RSH-CAM, on the same lattice but without dispersion forces. The perfect cell's atoms moved by up to 0.02 Å, which gained 0.02 eV, and the defect's structures were given the same moves beforehand. The valence-band top and the gap of 1.16 eV are DD-RSH-CAM's by our DFT code for the crystal's own cell, whose atoms were relaxed likewise, but on a k-mesh and with its symmetry kept. That narrowed the gap by 0.01 eV. DD-RSH-CAM's share of exact exchange falls from 100% at short range to 8% at long range, which is the inverse of the crystal's electronic permittivity, and is half way between at 0.4 Å.", "At each structure's end our DFT code searched for a lower electronic state, with the net spin free. The atoms were held in that search, so it can miss a state that is lower only once they have moved. For the states that count it found none more than 0.03 eV lower.", "With r²SCAN+rVV10, VASP also relaxed the states that are stable or nearly so in a larger supercell, of 96 atoms whose images lie 15.0 Å apart, and corrected them likewise. That changed their energies by +0.33 eV at +1, +0.24 eV at 0, +0.20 eV at −1 and +0.09 eV at −2. In that cell they and the perfect crystal were last relaxed with four k-points in place of one, which by itself changed their energies by up to 0.21 eV. DD-RSH-CAM wasn't run in that cell, and its energies at those charges are given the same changes. A still larger cell might move a level by up to as much again, either way. Any other charge takes the change of the nearest one that was repeated.", "As the Fermi level rises through the gap, the defect's charge goes from +1 to 0, then −1, then −2. (+1/0) lies 0.14 eV above the valence-band top and 1.02 eV below the conduction-band bottom. (0/−1) lies 0.49 eV above the valence-band top and 0.67 eV below the conduction-band bottom. (−1/−2) lies 0.92 eV above the valence-band top and 0.24 eV below the conduction-band bottom.", "Counting from the valence-band top, the study from r²SCAN+rVV10's energies, in HSE06's gap of 1.1 eV, has (+1/0) at 0.25 eV; (0/−1) at 0.58 eV; (−1/−2) at 0.99 eV. That puts (+1/0) 0.85 eV, (0/−1) 0.51 eV and (−1/−2) 0.11 eV below HSE06's conduction-band bottom. Not all of that study's levels are settled.", "At a charge of +1, it has 4 Sb at 2.55 to 2.60 Å, where Ga had 4 Sb at 2.66 Å. At a charge of 0, with one unpaired electron and 48% of the atoms' spin on one Pt and one Sb, it has 4 Sb at 2.58 Å, where Ga had 4 Sb at 2.66 Å. At a charge of −1, it has 4 Sb at 2.57 Å, where Ga had 4 Sb at 2.66 Å. At a charge of −2, with one unpaired electron and 46% of the atoms' spin on one Pt and one Sb, it has 4 Sb at 2.57 Å, where Ga had 4 Sb at 2.66 Å.", "The defect's own relaxation in DD-RSH-CAM gained 0.01 eV at +3, 0.01 eV at +2, 0.02 eV at +1, 0.02 eV at 0, 0.02 eV at −1, 0.01 eV at −2 and 0.01 eV at −3.", "At a charge of 0 the defect can capture an electron from the conduction-band bottom, which frees 0.67 eV. The atoms then move, by 3.4 amu^½ Å in mass-weighted distance, and give 0.12 eV to phonons, so the emission peaks at 0.56 eV. By the forces that set off that motion, the phonons' mean energy is 20 meV, and so the Huang–Rhys factor is 5.9. That makes the band 0.11 eV wide at half its height in the cold, and 0.19 eV at 300 K. The two states' parabolas cross 0.67 eV up, which is the classical barrier to capture without light. Any error in DD-RSH-CAM's gap passes into these energies. Stiff modes rule the phonons' mean energy, so the Huang–Rhys factor is a lower bound. This isn't the light of a transition within Pt's own d or f shells, which wasn't calculated. This hybrid's light, as it's calculated here, wasn't checked against measurement.", "Where Pt has a partly filled d or f shell, its levels are less sure, since its starting structures and spins come from semilocal functionals, and a hybrid too can misplace such a shell. That near the conduction-band bottom, and at so high a charge, (−1/−2) may not lie in the gap at all, given the error of the correction for the cell's size. No sure result came of the search for a distortion that traps an electron at a charge of +1, so a lower state at a charge of 0 may have been missed."]}, "run_times": ["HSE06 single point, with a search for lower states, in our DFT code, 2 runs (48 atoms): 82 to 322 s each on 8 vCPUs (AMD EPYC, Intel Xeon).", "HSE06 relaxation, with a search for lower states, in our DFT code, 10 runs (48 atoms): 96 to 4,037 s each on 8 vCPUs (AMD EPYC, Intel Xeon).", "HSE06 band edges of the host in our DFT code, 2 runs (4 atoms): 9 to 13 s each on 16 vCPUs (AMD EPYC, Intel Xeon).", "HSE06 relaxation of the host's own cell in our DFT code (4 atoms): 20 s on 8 vCPUs (Intel Xeon).", "DD-RSH-CAM single point, with a search for lower states, in our DFT code, 2 runs (48 atoms): 139 to 326 s each on 8 vCPUs (AMD EPYC, Intel Xeon).", "DD-RSH-CAM relaxation, with a search for lower states, in our DFT code, 10 runs (48 atoms): 146 to 2,291 s each on 8 vCPUs (AMD EPYC, Intel Xeon).", "DD-RSH-CAM band edges of the host in our DFT code, 2 runs (4 atoms): 12 s each on 16 vCPUs (AMD EPYC).", "DD-RSH-CAM relaxation of the host's own cell in our DFT code (4 atoms): 11 s on 8 vCPUs (AMD EPYC).", "HSE06 single point of a reference in our DFT code, 2 runs (1 to 4 atoms): 9 to 31 s each on 8 vCPUs (AMD EPYC).", "r²SCAN+rVV10 single point, with a search for lower states, in our DFT code, 5 runs (48 atoms): 70 to 167 s each on 8 vCPUs (AMD EPYC, Intel Xeon).", "r²SCAN+rVV10 single point of a reference in our DFT code, 2 runs (1 to 4 atoms): 4 to 17 s each on 8 vCPUs (AMD EPYC, Intel Xeon).", "G₀W₀ of the host in our DFT code (4 atoms): 17 s on 16 vCPUs (AMD EPYC).", "G₀W₀ of a doped supercell in our DFT code (48 atoms): 97 s on 16 vCPUs (AMD EPYC)."]}